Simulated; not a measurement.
{"formula": "TbB2", "space_group": "P6/mmm", "property": "Bader charges", "method": {"name": "r²SCAN, with Bader's analysis of the density", "program": "our DFT code", "known_error": "In our tests on ten compounds of lanthanides with 4f in the core, our DFT code's charge on the lanthanide was 0.03 to 0.08 e higher than VASP's, and no other element's differed by more."}, "notes": ["A Bader charge is not an oxidation state: in a salt it's usually smaller, and in an alloy it also counts how the atoms share the space.", "Our own script averages the atoms' charges, and gives any maximum of the density on a bond between two like atoms of a non-metal or metalloid to those atoms.", "Electrons between the atoms, as in an electride, count as an atom's unless the density has a maximum there.", "The remaining notes are on the crystal's structure and ground state.", "Tb is calculated as trivalent, with its 4f electrons held in the core, so their moment and levels are left out. Its PAW file is pslibrary's, regenerated with an added f projector that was set by agreement with VASP."], "values": {"mean_charges_e": {"Tb": 1.51, "B": -0.76}, "mean_basin_volumes_Å3": {"Tb": 14.8, "B": 11.0}}, "structure": {"cell": {"a": 3.302, "c": 3.904}, "sites": [["Tb", "1a", 0, 0, 0], ["B", "2d", "1/3", "2/3", 0.5]], "relaxed_in": "r²SCAN", "starting_structure": "a measured one from the Crystallography Open Database"}, "ground_state": {"method": "r²SCAN", "program": "our DFT code", "energy_above_hull_meV_per_atom": 17, "magnetic_order_without_4f_moments": "none"}, "run_times": {"this_property": ["Our DFT code, r²SCAN single point with Bader charges (3 atoms, 6,800 k-points): 11 s on 4 vCPUs (AMD EPYC)."]}}